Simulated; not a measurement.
{"material": "Re(0001) on PtSi(210) (MnP structure)", "family": "metal films on silicides and a germanide", "design": {"metal": "Re(0001)", "substrate": "PtSi(210)"}, "interface": "Re(0001) on PtSi(210) (MnP structure)", "metal_structure": "hcp", "model": "A clean film on a clean face, at 0 K. It is strained to a common cell with at least six of its atoms to a layer, and never to a smaller one or a multiple of that, even where the two lattices match, so it usually meets the face at many different sites. The work of adhesion is the work to part them, or twice the metal's surface energy if that is less. The contact angle follows from it by the Young–Dupré equation.", "method": "r²SCAN+rVV10 with PAW at 450 eV, in the DFT code. The learned potential PET-MAD searched for the face's reconstruction and the film's placing, and DFT relaxed the lowest that it found, with the ceramic's lower half held and the film's outer layers rigid. There is no dipole correction. Each material's crystal and surface energy, and an insulator's band edges, were calculated once beforehand, and aren't among this design's timed runs.", "check_against_measurements": {"summary": "No measurement of wetting was found for these crystals, so the values are unchecked. On insulating oxides and halides, the same method's changes were 0.73 J/m² off, against 0.84 for predicting none.", "properties": {}}, "warnings": ["To fit the cell, the film is strained by over 7% in one direction, far more than a thick film would hold. The work to part is that strained film's, while the metal's surface energy, which sets the contact angle and caps the work of adhesion, is the unstrained one."], "work_of_adhesion_J_per_m2": 3.55, "work_to_part_J_per_m2": 3.55, "work_to_part_before_sides_relax_J_per_m2": 4.68, "work_to_part_by_PET_MAD_J_per_m2": 3.02, "given_back_as_sides_relax_J_per_m2": {"film": 0.51, "ceramic": 0.62}, "contact_angle_degrees": 84, "metal_surface_energy_J_per_m2": 3.21, "ceramic_surface_energy_mean_of_both_faces_J_per_m2": 1.63, "first_layer_above_highest_ceramic_atom_angstrom": 1.87, "first_layer_to_nearest_ceramic_atom": {"Re–Si": {"least_angstrom": 2.41, "mean_angstrom": 2.8, "film_atoms": 8, "film_atoms_near_the_least": 5, "near_means_within_angstrom": 0.35}, "Re–Pt": {"least_angstrom": 2.62, "mean_angstrom": 2.77, "film_atoms": 8, "film_atoms_near_the_least": 8, "near_means_within_angstrom": 0.35}}, "in_the_top_angstrom_of_a_cell_of_the_bare_face": "2 Si and 2 Pt", "area_angstrom2": 54.1, "film_principal_strains": [0.078, -0.0435], "angle_as_laid_between_film_shortest_in_plane_bond_and_face_shortest_repeat_degrees": 0.0, "k_mesh": [4, 3, 1], "crystals": ["PtSi is indexed in Pnma, with a = 5.602 Å, b = 3.598 Å, c = 5.934 Å, as DFT relaxed it. It started from the Crystallography Open Database's entry 2106969, which PET-MAD relaxed first."], "structure_relaxed_by_PET_MAD": {"cell_angstrom": [[0.0, 5.934, 0.0], [-9.12, 0.0, 0.0], [0.0, 0.0, 27.561]], "elements": ["Si", "Si", "Pt", "Pt", "Pt", "Pt", "Si", "Si", "Si", "Si", "Pt", "Pt", "Pt", "Pt", "Si", "Si", "Si", "Si", "Pt", "Pt", "Pt", "Pt", "Si", "Si", "Si", "Si", "Pt", "Pt", "Pt", "Pt", "Si", "Si", "Re", "Re", "Re", "Re", "Re", "Re", "Re", "Re", "Re", "Re", "Re", "Re", "Re", "Re", "Re", "Re", "Re", "Re", "Re", "Re", "Re", "Re", "Re", "Re", "Re", "Re", "Re", "Re", "Re", "Re", "Re", "Re"], "positions_angstrom": [[-1.328, 3.705, 5.5], [-5.888, 5.193, 5.501], [-3.506, 4.781, 5.881], [-8.067, 4.117, 5.883], [-4.966, 1.045, 6.846], [-0.406, 1.92, 6.846], [-2.42, 0.64, 6.981], [-6.98, 2.326, 6.982], [-8.96, 5.568, 7.447], [-4.399, 3.331, 7.444], [-6.331, 4.703, 8.015], [-1.772, 4.196, 8.015], [-7.828, 1.145, 8.986], [-3.268, 1.822, 8.986], [-5.278, 0.489, 9.333], [-0.718, 2.478, 9.333], [-7.254, 3.418, 9.772], [-2.614, 5.507, 9.779], [-0.096, 4.778, 10.268], [-4.588, 4.16, 10.084], [-1.57, 1.158, 11.226], [-6.117, 1.868, 11.177], [-7.834, 0.171, 11.702], [-3.471, 2.646, 11.492], [-5.017, 4.965, 12.318], [-0.823, 3.62, 12.296], [-3.024, 4.051, 13.371], [-7.102, 4.276, 13.112], [-3.896, 0.971, 13.089], [-8.655, 1.836, 13.164], [-1.465, 0.117, 13.456], [-6.041, 2.144, 13.574], [-5.174, 4.123, 15.322], [-5.153, 1.123, 15.551], [-2.852, 2.596, 15.572], [-0.598, 4.095, 14.971], [-2.912, -0.235, 15.551], [-0.58, 1.158, 15.526], [-7.501, 2.731, 15.519], [-7.421, -0.324, 15.455], [-5.827, 2.702, 17.562], [-5.833, -0.375, 17.578], [-3.555, 1.174, 17.707], [-1.24, 2.676, 17.59], [-3.543, 4.122, 17.619], [-1.258, -0.348, 17.576], [-8.083, 1.168, 17.653], [-8.148, 4.176, 17.571], [-5.138, 4.134, 19.836], [-5.138, 1.167, 19.836], [-2.858, 2.65, 19.836], [-0.578, 4.134, 19.836], [-2.858, -0.317, 19.836], [-0.578, 1.167, 19.836], [-7.418, 2.65, 19.836], [-7.418, -0.317, 19.836], [-5.898, 2.65, 22.061], [-5.898, -0.317, 22.061], [-3.618, 1.167, 22.061], [-1.338, 2.65, 22.061], [-3.618, 4.134, 22.061], [-1.338, -0.317, 22.061], [-8.178, 1.167, 22.061], [-8.178, 4.134, 22.061]]}, "structure_relaxed_by_DFT": {"cell_angstrom": [[0.0, 5.934, 0.0], [-9.12, 0.0, 0.0], [0.0, 0.0, 27.561]], "elements": ["Si", "Si", "Pt", "Pt", "Pt", "Pt", "Si", "Si", "Si", "Si", "Pt", "Pt", "Pt", "Pt", "Si", "Si", "Si", "Si", "Pt", "Pt", "Pt", "Pt", "Si", "Si", "Si", "Si", "Pt", "Pt", "Pt", "Pt", "Si", "Si", "Re", "Re", "Re", "Re", "Re", "Re", "Re", "Re", "Re", "Re", "Re", "Re", "Re", "Re", "Re", "Re", "Re", "Re", "Re", "Re", "Re", "Re", "Re", "Re", "Re", "Re", "Re", "Re", "Re", "Re", "Re", "Re"], "positions_angstrom": [[-1.328, 3.705, 5.5], [-5.888, 5.193, 5.501], [-3.506, 4.781, 5.881], [-8.067, 4.117, 5.883], [-4.966, 1.045, 6.846], [-0.406, 1.92, 6.846], [-2.42, 0.64, 6.981], [-6.98, 2.326, 6.982], [-8.96, 5.568, 7.447], [-4.399, 3.331, 7.444], [-6.331, 4.703, 8.015], [-1.772, 4.196, 8.015], [-7.828, 1.145, 8.986], [-3.268, 1.822, 8.986], [-5.278, 0.489, 9.333], [-0.718, 2.478, 9.333], [-7.266, 3.423, 9.781], [-2.657, 5.495, 9.774], [-0.1, 4.758, 10.265], [-4.623, 4.166, 10.109], [-1.599, 1.151, 11.184], [-6.118, 1.834, 11.136], [-7.862, 0.213, 11.634], [-3.474, 2.647, 11.467], [-5.107, 5.018, 12.307], [-0.856, 3.622, 12.291], [-3.08, 4.05, 13.333], [-7.188, 4.327, 13.09], [-3.97, 0.995, 13.053], [-8.703, 1.818, 13.122], [-1.509, 0.121, 13.406], [-6.099, 2.195, 13.528], [-5.246, 4.161, 15.31], [-5.21, 1.157, 15.509], [-2.877, 2.644, 15.54], [-0.641, 4.129, 14.904], [-2.952, -0.201, 15.505], [-0.648, 1.205, 15.467], [-7.567, 2.707, 15.491], [-7.468, -0.299, 15.477], [-5.855, 2.715, 17.519], [-5.842, -0.363, 17.539], [-3.574, 1.197, 17.648], [-1.255, 2.704, 17.518], [-3.564, 4.142, 17.556], [-1.289, -0.318, 17.498], [-8.102, 1.187, 17.617], [-8.187, 4.186, 17.514], [-5.216, 4.16, 19.768], [-5.216, 1.193, 19.768], [-2.936, 2.676, 19.768], [-0.656, 4.16, 19.768], [-2.936, -0.291, 19.768], [-0.656, 1.193, 19.768], [-7.496, 2.676, 19.768], [-7.496, -0.291, 19.768], [-5.976, 2.676, 21.993], [-5.976, -0.291, 21.993], [-3.696, 1.193, 21.993], [-1.416, 2.676, 21.993], [-3.696, 4.16, 21.993], [-1.416, -0.291, 21.993], [-8.256, 1.193, 21.993], [-8.256, 4.16, 21.993]]}, "notes_on_the_results": {"warnings": ["Relaxed from where they part, the two sides would give 3.74 J/m². The work to part is less, since a side lies lower when it's relaxed as it was first made.", "The ceramic itself would cleave for less than the work of adhesion, at 3.26 J/m²."]}, "run_times": ["search of a film's placings with PET-MAD (64 atoms): 85 s on 16 vCPUs (AMD EPYC).", "r²SCAN+rVV10 relaxation of a slab, 5 runs (32 to 64 atoms): 66 to 633 s each on 16 vCPUs (AMD EPYC, Intel Xeon)."]}